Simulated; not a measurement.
{"formula": "CON6", "space_group": "Pnma", "property": "effective masses", "method": {"name": "r²SCAN+rVV10 without spin–orbit coupling or phonons, as the bare bands' conductivity masses, averaged over each edge's carriers at 300 K", "program": "The DFT code and BoltzTraP2 26.3.1"}, "notes": ["A carrier's mass is the harmonic mean over directions.", "The distance to the next band is the least at one k-point, among the states within 0.1 eV of the edge.", "Coordinates of k are in the reciprocal axes of the conventional cell.", "The remaining notes are on the crystal's structure and ground state.", "In a crystal of molecules, the gap in r²SCAN+rVV10 was typically 35 to 45% narrower than by G₀W₀ in our tests."], "caution": "Some of these results are doubtful; see the notes after them.", "values": {"electron_mass_mₑ": 4.4, "electron_masses_by_direction_mₑ": {"along c": 1.8, "along b": 11, "along a": 35}, "electron_density_of_states_mass_mₑ": 9.9, "effective_density_of_conduction_states_at_300_K_per_cm3": 7.8e+20, "conduction_bottom_at": "near k = (0.25, 0, 0)", "distance_to_the_next_conduction_band_eV": 0.0, "hole_mass_mₑ": 3.8, "hole_masses_by_direction_mₑ": {"along a": 1.7, "along c": 9.2, "along b": 12}, "hole_density_of_states_mass_mₑ": 8.5, "effective_density_of_valence_states_at_300_K_per_cm3": 6.2e+20, "valence_top_at": "zone-boundary point k = (0, 0.5, 0.5)", "distance_to_the_next_valence_band_eV": 0.0}, "structure": {"cell": {"a": 5.364, "b": 5.525, "c": 13.82}, "sites": [["C", "4c", 0.2224, 0.25, 0.0061], ["O", "4c", 0.04, 0.25, 0.0577], ["N", "4c", 0.0136, 0.25, 0.8675], ["N", "4c", 0.0022, 0.25, 0.3752], ["N", "4c", 0.0575, 0.25, 0.2969], ["N", "4c", 0.2243, 0.25, 0.9044], ["N", "4c", 0.3342, 0.25, 0.6742], ["N", "4c", 0.4716, 0.25, 0.0359]], "relaxed_in": "r²SCAN+rVV10", "starting_structure": "a measured one from the Crystallography Open Database"}, "ground_state": {"method": "r²SCAN+rVV10", "program": "dft", "energy_above_hull_meV_per_atom": 607, "magnetic_order": "none"}, "notes_on_the_results": {"notes": ["Two bands meet at the valence top, to within 5 meV.", "HSE06 puts the conduction bottom at Γ, so the electrons' masses may differ from these.", "HSE06 puts the valence top at Γ, so the holes' masses may differ from these.", "The remaining notes are on the crystal's structure and ground state.", "Its volume ends 6% smaller than in the measured structure from which it began. The calculation leaves out thermal and zero-point expansion."], "on_the_method": {"known_error": "We have no test on crystals of molecules or on bands as narrow as its electrons' and holes', whose masses depend strongly on the functional, and whose real carriers often hop as small polarons."}}, "run_times": {"this_property": ["r²SCAN+rVV10 single point with band energies, 6 runs (32 atoms, 24 k-points): from 5 s (bands at 38 k-points) to 75 s (bands at 320 k-points) on 16 vCPUs, summing to 3.1 min.", "r²SCAN+rVV10 single point with band energies (32 atoms, 24 k-points, bands at 2 k-points): 22 s on 4 vCPUs (Intel Xeon).", "BoltzTraP2, band interpolation and Boltzmann transport (32 atoms, 14 bands, 498 irreducible k-points): 12 s on 4 vCPUs (AMD EPYC).", "Together these used 53 vCPU-minutes."]}}